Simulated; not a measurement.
{"formula": "PrFe(CN)6·4H2O", "space_group": "Cmcm", "property": "orbital make-up of the electronic states", "method": {"name": "r²SCAN+rVV10, with Löwdin's projections of the states", "program": "our DFT code", "known_error": "In our tests on 61 crystals, our DFT code and VASP agreed within 0.05 eV on a centre and 1 point on a share nine times in ten, but another choice of orbitals often changes a share by 10 to 60% of itself, and typically moves a centre by 0.1 eV, or by 0.3 for an early metal's d and 0.7 for a metal's p."}, "notes": ["Our DFT code projects the states on free atoms' orbitals, made orthogonal by Löwdin's method, and our own script averages over energy, so counts and shares are approximate.", "A shell's centre is the mean energy of the middle 80% of its filled states, over all its element's atoms, and its marks are the means around their 10% and 90% points. Its count includes its share of the bonds, so a formally empty shell has one too.", "What a shell has below the lowest energy that is counted, as in the 2s bands of N, O and F, is left out, so its count can be short.", "Energies are from the valence-band top, and states are counted down to −12 eV. A shell may have gaps between its marks, so its centre is a mean and needn't be a level. Weight in a distant band can pull a mark far out, and the centre too.", "The shares of the highest filled and the lowest empty state are means over any states that are degenerate with them. Those within 0.3 eV can differ, since a flatter band nearby can outweigh that state.", "The rest of the states lies in shells that aren't named, such as most elements' outer s, or in no orbital, as between the atoms. Most metals' empty p shells aren't projected on, so their neighbours' counts and shares take in part of that weight.", "The d shell of Pr is wide enough to take in part of the neighbours' states, so its weight in the filled states can be too high.", "The remaining notes are on the crystal's structure and ground state.", "Pr is calculated as trivalent, with its 4f electrons held in the core, so their moment and levels are left out. Its PAW file is pslibrary's, regenerated with an added f projector that was set by agreement with VASP.", "Pr's filled 4f level can really lie above the anions' bands, and narrow the gap greatly.", "Without a U, the gap in r²SCAN+rVV10 of a compound with moments on an open d shell can be several times too narrow.", "r²SCAN+rVV10 can choose the wrong magnetic order, or give one to a crystal that really has none."], "caution": "The crystal's structure or ground state is in some doubt; see the notes after the results.", "values": {"filled_shells": {"Pr 5d": {"electrons_per_atom": 1.2, "centre_eV": -4.03, "lower_mark_eV": -6.0, "upper_mark_eV": -2.3}, "Fe 3d": {"electrons_per_atom": 6.6, "centre_eV": -2.27, "lower_mark_eV": -5.6, "upper_mark_eV": -0.1}, "C 2p": {"electrons_per_atom": 2.5, "centre_eV": -3.43, "lower_mark_eV": -6.4, "upper_mark_eV": -1.9}, "O 2p": {"electrons_per_atom": 5.0, "centre_eV": -4.28, "lower_mark_eV": -7.9, "upper_mark_eV": -1.8}, "N 2p": {"electrons_per_atom": 3.6, "centre_eV": -2.96, "lower_mark_eV": -5.2, "upper_mark_eV": -1.6}, "H 1s": {"electrons_per_atom": 0.3, "centre_eV": -7.42, "lower_mark_eV": -7.9, "upper_mark_eV": -4.6}}, "shares_within_0.3_eV_of_the_valence_band_top_percent": {"Fe 3d": 72, "N 2p": 25, "O 2p": 1, "C 2p": 1, "the rest": 1}, "shares_within_0.3_eV_of_the_conduction_band_bottom_percent": {"Fe 3d": 73, "N 2p": 24, "C 2p": 1, "the rest": 1}, "shares_of_the_highest_filled_state_percent": {"Fe 3d": 71, "N 2p": 26, "C 2p": 1, "O 2p": 1, "the rest": 1}, "shares_of_the_lowest_empty_state_percent": {"Fe 3d": 72, "N 2p": 23, "C 2p": 2, "Pr 5d": 1, "the rest": 1}}, "structure": {"cell": {"a": 7.508, "b": 12.775, "c": 13.543}, "sites": [["Pr", "4c", 0, 0.3199, 0.25], ["Fe", "4a", 0, 0, 0], ["C", "8f", 0, 0.1381, 0.051], ["C", "16h", 0.1831, 0.0437, 0.5877], ["O", "8f", 0, 0.3488, 0.6032], ["O", "8g", 0.2403, 0.7035, 0.25], ["N", "8f", 0, 0.2229, 0.0826], ["N", "16h", 0.2019, 0.4287, 0.1388], ["H", "8f", 0, 0.3159, 0.5384], ["H", "8f", 0, 0.4236, 0.5923], ["H", "16h", 0.1683, 0.3139, 0.692]], "relaxed_in": "r²SCAN+rVV10", "starting_structure": "a measured one from the Crystallography Open Database"}, "ground_state": {"method": "r²SCAN+rVV10", "program": "our DFT code", "energy_above_hull_meV_per_atom": 259, "magnetic_order_without_4f_moments": "antiferromagnetic", "kind_of_order_is_decided_in_this_method": false}, "notes_on_the_results": {"notes": ["The remaining notes are on the crystal's structure and ground state.", "The magnetic order is undecided, since the lowest states are too close to rank with confidence.", "The gap depends on the order: in r²SCAN+rVV10 and on the same k-points, another state, with a net moment of 1.0 μB per formula unit, has a gap that is 0.10 eV narrower."]}, "run_times": {"this_property": ["Our DFT code, r²SCAN+rVV10 single point with density of states (52 atoms, 75 k-points, 324-point k-mesh for the density of states, spin-polarised): 4.2 min on 16 vCPUs (AMD EPYC)."]}}